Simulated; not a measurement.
{"formula": "Mn2HfTiO6", "space_group": "R3", "property": "magnetic ground state among collinear orders", "method": {"name": "r²SCAN+U (U = 1.7 eV on Mn and 1.4 eV on Ti)", "program": "dft", "known_error": "On oxides and halides with a U in our tests, it told rightly whether a magnet has a net moment or is an antiferromagnet in 158 of 184, missed measured ordered moments by 0.3 μB on average, and gave an order to 10 of 11 that really have none. Its competing phases and elements may have used any of our builds. Put on one zero, their energies agreed within 0.13 meV per atom in nine of ten, but about one magnetic run in fifty ended in another state."}, "notes": ["The moments are spins alone, and a site's is that within a sphere whose radius is about 0.4 of its atom's shortest bond.", "A label such as Mn1 counts that element's sites, in the structure's order.", "The values with spin–orbit coupling rest on a further run, with no atom moved and the spins started along c. All the others leave it out.", "In our tests on oxides of divalent Mn or Ni, the gap in r²SCAN with a U was mostly too narrow, by up to 1.8 eV."], "caution": "Some of these results are doubtful; see the notes after them.", "values": {"magnetic_order": "ferrimagnetic", "kind_of_order_is_decided_in_this_method": true, "net_moment_μB_per_formula_unit": 0.0, "site_moments_μB": {"Mn1": 4.18, "Mn2": -4.15, "Ti": 0.03}, "with_spin_orbit": {"sizes_of_spin_moments_μB": {"Mn": 4.16}}, "without_it_on_the_same_k_points": {"sizes_of_spin_moments_μB": {"Mn": 4.17}}, "list_of_orders": [{"order": "the ground state's order (spins opposed in all of the Mn1–Mn2 pairs at 3.84 Å and all at 3.87 Å)", "energy_meV_per_magnetic_atom": -22}, {"order": "spins opposed in 2/3 of the Mn1–Mn2 pairs at 3.84 Å and 2/3 at 3.87 Å", "energy_meV_per_magnetic_atom": -19.6}, {"order": "spins opposed in all of the Mn1–Mn2 pairs at 3.84 Å and none at 3.87 Å", "energy_meV_per_magnetic_atom": -17.9}, {"order": "spins opposed in 2/3 of the Mn1–Mn2 pairs at 3.84 Å and 1/3 at 3.87 Å", "energy_meV_per_magnetic_atom": -15.5}, {"order": "parallel spins", "energy_meV_per_magnetic_atom": 0}]}, "structure": {"cell": {"a": 5.298, "c": 14.039}, "sites": [["Mn", "3a", 0, 0, 0], ["Mn", "3a", 0, 0, 0.4982], ["Hf", "3a", 0, 0, 0.7177], ["Ti", "3a", 0, 0, 0.2178], ["O", "9b", 0.0483, 0.3365, 0.2829], ["O", "9b", 0.0561, 0.6976, 0.7864]], "relaxed_in": "r²SCAN+U (U = 1.7 eV on Mn and 1.4 eV on Ti)", "starting_structure": "a calculated one from the Alexandria database"}, "ground_state": {"method": "r²SCAN+U", "program": "dft", "energy_above_hull_meV_per_atom": 36}, "notes_on_the_results": {"notes": ["By their coarse meshes of k-points, the list's energies can be several meV off.", "Its opposed Mn moments are equal, as in an antiferromagnet, and it counts as ferrimagnetic only because no symmetry relates their sites. Spins are opposed in all of the Mn1–Mn2 pairs at 3.84 Å and in all at 3.87 Å.", "This is the lowest state found from eight collinear starts. The list's distances and energies, per Mn, are from rougher runs with fewer k-points, on the structure relaxed from parallel spins. With the two compared states relaxed and with the full k-points, this state lies 23 meV per Mn below parallel spins. The list leaves out further states, from −14.2 up."]}}